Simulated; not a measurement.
{"formula": "Li2TlBiCl6", "space_group": "R-3", "property": "refractive index and optical absorption", "method": {"name": "r²SCAN+rVV10 by independent particles, moved to HSE06's gap, without excitons, local fields, phonons or spin–orbit coupling", "program": "dft", "known_error": "In our tests on 54 crystals with direct gaps over 1.2 eV, it missed the refractive index measured below the gap by 3% on average, while Abbe numbers were about a quarter too high, and absorption near the edge was often only half the measured."}, "notes": ["If p, d or f levels of Tl and Bi form a band edge, spin–orbit coupling mixes them, which can shrink the spread between polarisations.", "The onsets share the error of HSE06's gap. In our tests on ten halides of Tl or Pb, HSE06 without spin–orbit coupling missed the measured gap by 0.3 eV on average, either way.", "In our tests on five halides of Tl or Pb, HSE06's gap with the coupling was 0.4 to 1.0 eV narrower than the measured one.", "The remaining notes are on the crystal's structure and ground state.", "Without spin–orbit coupling, the gap in r²SCAN+rVV10 of a compound of Pb, Bi or Po can be far wider than the real one, as it is in PbTe and Bi₂Te₃.", "With spin–orbit coupling a gap in r²SCAN+rVV10 is usually too narrow, so it needn't be nearer the real one than the gap without."], "caution": "Some of these results are doubtful; see the notes after them.", "values": {"refractive_index_at_long_wavelengths": 1.89, "electronic_permittivity": 3.57, "refractive_index_at_589_nm": 1.95, "refractive_index_at_589_nm_by_polarisation": {"across c": 1.95, "along c": 1.96}, "birefringence_at_long_wavelengths": 0.009, "birefringence_at_589_nm": 0.013, "abbe_number": 20, "onset_of_direct_absorption_at_1_per_μm_eV": 4.19, "onset_above_band_gap_eV": 0.09, "onset_of_direct_absorption_at_10_per_μm_eV": 4.61, "direct_absorption_at_589_nm_per_μm": 0, "efficiency_of_an_ideal_solar_cell_0.5_μm_thick_by_direct_absorption_percent": 0.0}, "structure": {"cell": {"a": 6.575, "c": 22.729}, "sites": [["Li", "6c", 0, 0, 0.1708], ["Tl", "3a", 0, 0, 0], ["Bi", "3b", 0, 0, 0.5], ["Cl", "18f", -0.002, 0.3471, 0.564]], "relaxed_in": "r²SCAN+rVV10", "starting_structure": "a calculated one from the Alexandria database"}, "ground_state": {"method": "r²SCAN+rVV10", "program": "dft", "energy_above_hull_meV_per_atom": 42, "magnetic_order": "none"}, "notes_on_the_results": {"notes": ["Every transition is moved up by 0.45 eV, which makes the least direct gap 4.10 eV, as in HSE06. That is also its band gap.", "The transition across r²SCAN+rVV10's least direct gap, at Γ, is allowed: its Kane energy 2|p|²/m is 1.30 eV, as a mean over polarisations (0.00 across c and 3.9 along c).", "Some polarisation reaches 1 per μm at 4.12 eV, and at 4.44 eV all of them do, a spread of 0.32 eV. By axis, it is first reached at 4.44 eV across c and 4.12 eV along c.", "Up to 11 eV, the mean ε₂, smoothed by 0.1 eV, has peaks of 4.6 at 5.2 eV, 6.3 at 6.5 eV and 4.7 at 10.6 eV.", "Spin–orbit coupling, which is left out, narrows the least direct gap by 1.03 eV, and may move the onsets by as much. A solar cell's efficiency could be far from this one."]}, "run_times": {"this_property": ["HSE06 single point with band energies (10 atoms, 25 k-points, bands at 4 k-points): 16 s on 16 vCPUs (Intel Xeon).", "r²SCAN+rVV10 single point with independent-particle optics (10 atoms, 81 k-points, 89 bands, k·p interpolation between the k-points): 48 s on 4 vCPUs (Intel Xeon).", "r²SCAN+rVV10 single point with independent-particle optics (10 atoms, 81 k-points, 1 k-point for the optics, 25 empty bands): 35 s on 4 vCPUs (Intel Xeon).", "Together these used 9.8 vCPU-minutes."]}}